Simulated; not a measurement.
{"formula": "Sc2IrPt", "space_group": "P4/mmm", "property": "surface energy and work function", "of": {"face": "(0 0 1)", "termination": "half a plane of Pt, with Sc at 1.71 Å beneath it as cut"}, "method": {"name": "r²SCAN on a slab", "program": "dft", "known_error": "In our r²SCAN tests, work functions were 0.2 eV too low on average and up to 0.7 (37 faces of 16 crystals), and five elements' mean surface energies within 21% of measurement; compounds' are untested."}, "notes": ["The surface stress is rough: in our test on one face of a metal, it went from 0.8 to 1.9 N/m with the mesh and the thickness.", "The cut leaves half of one plane on each side, and a face that ends in a whole plane can have very different values.", "The cut breaks 39.3 Sc–Pt (2.83 Å), 19.7 Pt–Pt (3.19 Å) and 9.8 Sc–Sc (3.43 Å) bonds per nm², for the two new faces together.", "The slab is bare and stoichiometric. A learned potential (PET-OMat) chose its cut and starting positions, from which r²SCAN relaxed it. A reconstruction may have been missed, and no other thickness was tried.", "The values leave out spin–orbit coupling."], "caution": "The crystal's structure or ground state is in some doubt; see the notes after the results.", "values": {"surface_energy_J_per_m2": 1.75, "work_function_eV": 4.39, "tensile_surface_stress_averaged_over_directions_N_per_m": 2.1, "outer_atoms_move_out_from_slab_middle_A": {"Pt": -0.22}}, "structure": {"cell": {"a": 3.189, "c": 6.737}, "sites": [["Sc", "2g", 0, 0, 0.2456], ["Ir", "1c", 0.5, 0.5, 0], ["Pt", "1d", 0.5, 0.5, 0.5]], "relaxed_in": "r²SCAN", "starting_structure": "a calculated one from the Alexandria database", "slab": {"atoms": 16, "thickness_A": 13.5, "surface_cell": {"a": 4.51, "b": 4.51, "gamma": 90.0}}}, "ground_state": {"method": "r²SCAN", "program": "dft", "energy_above_hull_meV_per_atom": 13, "magnetic_order": "none"}, "notes_on_the_results": {"notes": ["Another cut of this face gives 2.09 J/m², as the mean of its two sides.", "The remaining notes are on the crystal's structure and ground state.", "Learned potentials relaxed some other structures of this formula and put them higher, and DFT didn't calculate them, so one may still be lower."]}, "run_times": {"this_property": ["The learned potential PET-OMat, first guess at the structure, which DFT may not use (4 atoms): 7 s on 4 vCPUs (Intel Xeon).", "The learned potential PET-OMat, screening and relaxations of candidate slabs, 3 runs (at most 112 atoms): from 20 s (1 face) to 1.8 min (14 faces) on 16 vCPUs (AMD EPYC), summing to 2.5 min.", "r²SCAN relaxation in a fixed cell, 5 runs (cell with vacuum): from 12 s (16 atoms, 64 k-points, 6 steps) to 96 s (28 atoms, 48 k-points, 6 steps) on 16 vCPUs, summing to 3.6 min.", "r²SCAN relaxation in a fixed cell (8 atoms, 144 k-points, cell with vacuum, 4 steps): 26 s on 4 vCPUs (Intel Xeon).", "r²SCAN single point, 6 runs: from 8 s (8 atoms, 1,701 k-points) to 1.9 min (40 atoms, 81 k-points, cell with vacuum) on 16 vCPUs, summing to 5.4 min.", "r²SCAN single point, 6 runs: from 12 s (8 atoms, 1,440 k-points) to 41 s (16 atoms, 144 k-points, cell with vacuum) on 4 vCPUs, summing to 2.3 min.", "Together these used 3.3 vCPU-hours.", "These runs were for 6 cuts of its faces together."]}}